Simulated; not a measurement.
{"formula": "Cs2GaAlSe4", "space_group": "C2", "property": "relaxed structure and formation energy", "method": {"name": "r²SCAN+rVV10", "program": "dft"}, "notes": ["A learned potential took the relaxation's first steps, and DFT finished it. No distortion of lower symmetry was looked for, except any that an order of spins or orbitals brings, so the crystal may be unstable against one.", "The hull is built from a list of measured and predicted phases of these elements, in the same method. Most of those were relaxed by a learned potential and then loosely by DFT, which in a few left the potential's cell as it was.", "A label such as Cs1 counts that element's sites, in the structure's order.", "Our list of phases has no other structure of this formula, so none was compared.", "The gap in r²SCAN+rVV10 is typically 20 to 30% too narrow, by our tests."], "structure": {"cell": {"a": 7.607, "b": 12.534, "c": 6.09, "beta": 113.55}, "sites": [["Cs", "2a", 0, 0, 0], ["Cs", "2b", 0, 0.283, 0.5], ["Ga", "2a", 0, 0.6388, 0], ["Al", "2b", 0, 0.6442, 0.5], ["Se", "4c", 0.1876, 0.5361, 0.3503], ["Se", "4c", 0.1865, 0.7476, 0.8455]], "relaxed_in": "r²SCAN+rVV10", "before_relaxation": {"source": "a calculated one from the Open Quantum Materials Database", "space_group": "C2", "cell": {"a": 7.972, "b": 12.877, "c": 6.167, "beta": 112.64}, "sites": [["Cs", "2a", 0, 0, 0], ["Cs", "2b", 0, 0.2847, 0.5], ["Ga", "2a", 0, 0.6395, 0], ["Al", "2b", 0, 0.6449, 0.5], ["Se", "4c", 0.1822, 0.5402, 0.349], ["Se", "4c", 0.1819, 0.7447, 0.8425]]}}, "values": {"formation_energy_eV_per_atom": -1.271, "energy_above_hull_meV_per_atom": 14, "cohesive_energy_eV_per_atom": 3.66, "band_gap_eV": 3.1, "gap_is_direct": false, "least_direct_gap_eV": 3.12, "density_g_per_cm3": 4.23, "volume_Å3_per_atom": 33.27, "magnetic_order": "none", "dimensions_of_bonding": 3, "is_polar": true, "nearest_neighbours_Å": {"Al–Se": 2.4, "Ga–Se": 2.41, "Cs–Se": 3.74}, "neighbours": {"Cs1": "8 Se (4 at 3.74 and 4 at 3.80 Å)", "Cs2": "8 Se at 3.74 to 3.79 Å", "Ga": "4 Se at 2.41 Å [GaSe₄ tetrahedron, angles 101 to 115°]", "Al": "4 Se at 2.40 Å [AlSe₄ tetrahedron, angles 102 to 114°]", "Se1": "1 Al at 2.40 Å, 1 Ga at 2.41 Å (Al–Se–Ga 79°) and 4 Cs (2 at 3.74, 1 at 3.79 and 1 at 3.80 Å)", "Se2": "1 Al at 2.40 Å, 1 Ga at 2.41 Å (Al–Se–Ga 79°) and 4 Cs at 3.74 to 3.80 Å"}, "shortest_distances_of_other_pairs_Å": {"Ga–Al": 3.05}, "lowest_mixture_of_other_formulas": [{"formula": "CsAlSe2", "space_group": "C2/c", "share_of_atoms": 0.5, "formation_energy_eV_per_atom": -1.388, "structure_is_from": "OQMD"}, {"formula": "CsGaSe2", "space_group": "C2/c", "share_of_atoms": 0.5, "formation_energy_eV_per_atom": -1.182, "structure_is_from": "Alexandria"}], "energy_above_that_mixture_meV_per_atom": 14}, "notes_on_the_results": {"notes": ["Through its 4 Se, Ga shares edges with 2 Al. Through its 4 Se, Al shares edges with 2 Ga. That count leaves out Cs.", "The formation energy is relative to bcc Cs, α-Ga, fcc Al and trigonal Se.", "The relaxed crystal is itself among the listed phases, one from OQMD.", "No moments survive from a start with parallel spins.", "The band gap is indirect, from a point near k = (0, 0.46, 0) to Γ. At their nearest, the two edges' k-points lie 0.23 Å⁻¹ apart. The least direct gap lies at Γ. Here k is in the reciprocal axes of the conventional cell."], "on_the_method": {"known_error": "On compounds with a large volume per atom in our tests, it missed measured formation enthalpies by 0.06 eV per atom and volumes by 1.7% on average. Its competing phases and elements may have used any of our builds. Put on one zero, their energies agreed within 0.13 meV per atom in nine of ten, but about one magnetic run in fifty ended in another state."}}, "run_times": {"relaxation_and_ground_state": ["The learned potential PET-MAD, first guess at the structure, which DFT may not use (8 atoms): 13 s on 4 vCPUs (Intel Xeon).", "r²SCAN+rVV10 single point, 2 runs (8 atoms): 28 s (150 k-points) and 31 s (36 k-points, spin-polarised) on 4 vCPUs (Intel Xeon).", "r²SCAN+rVV10 relaxation (8 atoms, 36 k-points, 6 steps): 26 s on 4 vCPUs (Intel Xeon).", "r²SCAN+rVV10 single point with band energies (8 atoms, 36 k-points, bands at 98 k-points): 10 s on 16 vCPUs (AMD EPYC).", "r²SCAN+rVV10 single point with band energies (8 atoms, 36 k-points, bands at 36 k-points): 21 s on 4 vCPUs (Intel Xeon).", "Together these used 11 vCPU-minutes."]}}